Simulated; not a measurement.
{"material": "amorphous SiO₂/largely crystalline HfO₂ with an oxide layer of Ac", "family": "dipole layers between amorphous silica and largely crystalline hafnia", "design": {"dopant": "Ac", "codopant": null, "share": 50}, "added_cations_1e14_per_cm2": {"Ac": 7.26}, "method": "Learned potentials made this structure. NEP89 quenched the two films, and PET-MAD relaxed them, and then, with every mass set to 25 u, melted the middle of the stack at 5000 K, held it at 3200 K for 4.5 ps, cooled it to 1400 K in 9 ps and then to 100 K, and relaxed it. r²SCAN at 500 eV (PAW, Γ point, dipole correction) then relaxed it for up to 12 steps, towards 0.12 eV/Å. Atoms tagged 0 stayed where the potentials put them, and those tagged 2 moved as one body. The undoped stacks' and crystalline oxides' values were calculated beforehand in the DFT code, with the same PAW files. A threshold shift is the vacuum step of a blank, which is the same stack with a layer of HfO₂, less this stack's.", "check_against_measurements": "This method missed its check: for six elements, differences between mean shifts were 0.32 V off, where 0.25 was allowed and predicting no change gives 0.44. That supports a large change's direction, and not its size. The other quantities are unchecked. No measured shift was compared for Ac.", "limits": "There is no silicon channel, gate metal or fixed charge, and the layer was put at the interface by hand. The potentials have no explicit long-range electrostatics. PET-MAD's energies favour large dipoles more than r²SCAN's do, so it probably exaggerates differences between layers. The slab's free faces can set its gap. The melt's height is fixed by an assumed volume for each oxide, which the added thickness mostly repeats.", "note": "This is one small glass. Its step scatters from glass to glass by 0.6 to 1.2 V, depending on the layer, so only the mean of many is a prediction. A state's shares are as the DFT code divides it among the atoms, and another division would give other shares.", "zero_of_the_shifts": "The blank only adds HfO₂ to HfO₂, which should shift nothing, yet its vacuum step lies 0.26 ± 0.05 V from that of the stack with no layer, for an unknown cause. So the zero of these shifts is unsure by about that much, and those from the blank were mostly more negative than the measured ones.", "threshold_shift_of_all_cells_V": {"mean": -0.705, "standard_error": 0.076, "cells": 128, "mean_from_the_stack_with_no_layer": -0.44}, "r2SCAN": {"vacuum_step_hafnia_less_silica_eV": -0.678, "slab_gap_eV": 3.995, "highest_filled_state_shares": {"O": 0.92, "Si": 0.0, "Hf": 0.01, "Ac": 0.06}, "lowest_empty_state_shares": {"O": 0.4, "Si": 0.0, "Hf": 0.59, "Ac": 0.01}, "threshold_shift_V": -0.949, "largest_force_left_eV_per_angstrom": 0.106, "dopants": {"Ac": {"effective_coordination_number": 5.01, "oxygen_bond_angstrom": 2.508, "share_of_its_oxygens_on_Si": 0.42, "share_of_its_oxygens_on_Hf": 0.64}}, "Si_O_Si_bridges": 42, "oxygens_on_one_Si": 12, "O_O_bonds": 0}, "structure_from_the_learned_potentials": {"cell_angstrom": [10.5, 10.5, 30.0], "elements": "O O O Si O Si Si Si O O O O O O Si O Si Si O O O O O O Si O Si O O Si Si Si O Si O O O Si Si O O O O O O O O Si O O O Si O Si O O O O O O Si O Si O Si O Si O Si O Si O O O O O O O Hf O O O O O O Hf Hf Hf O Hf O Hf O O Hf O O O O O O O O O O Hf O O Hf O O O O Hf O Hf Hf O O O O Hf O Hf O O Hf O O O Hf Hf O O Hf Hf Hf Hf O Hf Hf O O Hf O O Ac Ac O Ac O Ac O Ac Ac O O O O Ac O O Ac O", "tags": "10100011111111100111100011000101010111110011101110101110000000100111000011211211212212221111122212121121122211221111222221211221111121222221222111111111111111111111", "positions_angstrom": [[5.679, 7.942, 11.618], [4.009, 0.845, 5.832], [0.978, 8.326, 10.394], [4.506, 9.771, 5.947], [3.148, 3.468, 6.299], [2.521, 4.906, 6.896], [3.488, 5.025, 9.859], [8.331, 3.059, 9.109], [8.111, 9.64, 14.147], [10.044, 5.819, 11.126], [1.164, 5.294, 13.171], [1.468, 8.407, 13.068], [2.166, 5.5, 10.635], [3.294, 5.053, 17.607], [8.627, 9.217, 12.705], [4.399, 2.02, 8.192], [7.486, 9.611, 6.138], [5.236, 2.656, 9.397], [0.807, 3.43, 11.382], [5.628, 1.697, 10.628], [7.597, 9.779, 11.578], [7.993, 0.663, 5.997], [10.472, 0.589, 6.381], [8.596, 8.468, 5.724], [6.041, 9.526, 11.387], [7.352, 6.2, 10.671], [9.773, 7.464, 6.28], [3.448, 8.718, 5.236], [9.188, 4.302, 8.409], [8.38, 2.943, 12.369], [3.411, 1.947, 6.894], [8.824, 6.866, 11.055], [0.634, 7.739, 5.39], [0.902, 4.99, 11.54], [2.069, 1.305, 7.553], [1.98, 0.054, 11.581], [4.696, 5.848, 10.63], [1.072, 9.274, 11.734], [2.278, 5.206, 14.403], [6.684, 3.268, 8.898], [2.666, 6.396, 6.188], [0.243, 10.16, 8.777], [9.013, 8.089, 10.0], [5.28, 10.463, 12.478], [2.744, 3.652, 14.715], [9.349, 5.873, 6.207], [5.674, 9.811, 9.858], [0.886, 8.743, 14.566], [10.329, 7.695, 15.107], [8.902, 1.745, 8.275], [7.024, 2.052, 12.772], [9.834, 4.478, 6.921], [4.103, 3.567, 10.149], [5.57, 1.584, 12.224], [8.537, 2.916, 10.724], [1.863, 9.152, 7.076], [10.144, 7.732, 7.857], [6.03, 9.548, 5.365], [9.42, 3.087, 6.115], [0.948, 4.583, 7.07], [9.185, 1.55, 6.675], [3.348, 5.159, 8.253], [5.896, 6.866, 10.373], [7.209, 9.273, 7.701], [2.166, 7.961, 5.961], [2.83, 4.754, 20.554], [10.366, 8.61, 9.21], [8.088, 4.435, 12.945], [1.078, 0.036, 7.437], [4.611, 9.432, 7.545], [5.838, 8.989, 8.499], [5.655, 7.423, 8.888], [3.893, 9.917, 20.062], [9.43, 0.346, 17.492], [1.681, 4.409, 24.712], [0.71, 0.876, 20.921], [5.623, 7.82, 21.159], [4.12, 0.9, 24.762], [9.596, 0.191, 19.384], [5.894, 6.272, 19.229], [1.716, 2.663, 22.755], [7.991, 4.551, 20.001], [1.68, 0.909, 24.708], [6.932, 7.904, 24.713], [0.452, 7.904, 21.152], [5.557, 4.404, 23.239], [0.309, 4.406, 23.236], [8.225, 6.152, 24.336], [4.588, 7.467, 16.759], [6.798, 2.857, 20.392], [5.785, 2.678, 18.734], [1.236, 6.078, 20.619], [3.558, 6.127, 14.184], [4.122, 4.402, 24.763], [5.557, 0.902, 23.24], [9.37, 0.905, 24.764], [0.419, 10.319, 14.789], [1.718, 9.654, 22.754], [8.729, 2.092, 19.661], [9.373, 4.404, 24.762], [8.881, 4.307, 17.042], [2.812, 7.344, 20.032], [9.688, 2.657, 22.946], [3.089, 0.722, 14.676], [3.429, 10.208, 17.304], [8.224, 9.652, 24.338], [9.694, 9.657, 22.949], [4.44, 2.652, 22.949], [4.517, 2.232, 15.111], [10.357, 5.937, 19.13], [6.967, 6.155, 22.753], [9.692, 6.155, 22.943], [3.465, 2.239, 16.93], [4.437, 1.033, 18.543], [8.177, 9.36, 20.025], [9.527, 3.993, 18.85], [8.222, 2.654, 24.339], [4.442, 9.651, 22.946], [6.968, 9.649, 22.755], [6.932, 4.406, 24.709], [1.682, 7.903, 24.706], [1.998, 3.673, 16.91], [1.718, 6.151, 22.75], [6.084, 9.71, 20.379], [0.922, 9.619, 18.963], [4.442, 6.152, 22.946], [0.306, 0.908, 23.239], [5.935, 1.05, 21.076], [3.251, 1.923, 19.848], [0.294, 4.309, 21.135], [2.015, 9.479, 20.575], [1.787, 2.83, 20.611], [9.374, 7.902, 24.759], [5.673, 3.808, 15.191], [0.309, 7.903, 23.234], [5.56, 7.902, 23.239], [2.973, 6.151, 24.335], [2.972, 2.654, 24.338], [4.122, 7.901, 24.763], [4.523, 6.047, 20.575], [2.973, 9.651, 24.337], [6.966, 2.653, 22.756], [6.929, 0.903, 24.709], [1.894, 0.441, 16.202], [4.463, 2.442, 12.999], [10.05, 9.796, 12.165], [5.726, 5.242, 13.334], [8.574, 1.048, 15.474], [9.489, 2.234, 13.316], [9.203, 5.664, 14.92], [1.352, 5.393, 15.781], [1.416, 1.832, 12.967], [0.986, 3.269, 18.686], [2.415, 7.325, 17.474], [5.728, 5.314, 17.098], [5.548, 4.388, 21.159], [6.026, 10.291, 18.539], [5.866, 0.869, 15.542], [2.195, 8.796, 15.558], [4.838, 9.175, 15.283], [0.855, 2.157, 16.066], [6.905, 6.299, 15.035], [8.123, 6.834, 20.572], [8.654, 7.548, 12.543]]}, "structure_after_r2SCAN": {"cell_angstrom": [10.5, 10.5, 30.0], "elements": "O O O Si O Si Si Si O O O O O O Si O Si Si O O O O O O Si O Si O O Si Si Si O Si O O O Si Si O O O O O O O O Si O O O Si O Si O O O O O O Si O Si O Si O Si O Si O Si O O O O O O O Hf O O O O O O Hf Hf Hf O Hf O Hf O O Hf O O O O O O O O O O Hf O O Hf O O O O Hf O Hf Hf O O O O Hf O Hf O O Hf O O O Hf Hf O O Hf Hf Hf Hf O Hf Hf O O Hf O O Ac Ac O Ac O Ac O Ac Ac O O O O Ac O O Ac O", "tags": "10100011111111100111100011000101010111110011101110101110000000100111000011211211212212221111122212121121122211221111222221211221111121222221222111111111111111111111", "positions_angstrom": [[5.733, 7.926, 11.601], [4.009, 0.845, 5.832], [1.048, 8.27, 10.314], [4.506, 9.771, 5.947], [3.148, 3.468, 6.299], [2.521, 4.906, 6.896], [3.524, 5.018, 9.859], [8.336, 3.067, 9.1], [8.282, 9.602, 14.087], [10.077, 5.746, 11.01], [1.112, 5.124, 13.074], [1.393, 8.23, 13.0], [2.224, 5.524, 10.638], [3.365, 4.98, 17.495], [8.752, 9.206, 12.629], [4.399, 2.02, 8.192], [7.486, 9.611, 6.138], [5.274, 2.662, 9.371], [0.917, 3.359, 11.132], [5.747, 1.708, 10.567], [7.678, 9.715, 11.52], [7.993, 0.663, 5.997], [10.472, 0.589, 6.381], [8.596, 8.468, 5.724], [6.11, 9.506, 11.376], [7.4, 6.197, 10.63], [9.773, 7.464, 6.28], [3.448, 8.718, 5.236], [9.188, 4.302, 8.409], [8.458, 2.992, 12.339], [3.411, 1.947, 6.894], [8.886, 6.822, 11.014], [0.634, 7.739, 5.39], [0.926, 4.902, 11.426], [2.069, 1.305, 7.553], [2.166, -0.117, 11.58], [4.754, 5.823, 10.596], [1.16, 9.18, 11.689], [2.247, 5.07, 14.288], [6.701, 3.289, 8.835], [2.666, 6.396, 6.188], [0.243, 10.16, 8.777], [9.051, 8.068, 9.982], [5.394, 10.485, 12.443], [2.771, 3.538, 14.57], [9.349, 5.873, 6.207], [5.705, 9.808, 9.854], [1.085, 8.708, 14.533], [10.662, 7.678, 15.325], [8.902, 1.745, 8.275], [7.209, 1.961, 12.713], [9.834, 4.478, 6.921], [4.133, 3.554, 10.124], [5.731, 1.587, 12.168], [8.573, 2.957, 10.691], [1.863, 9.152, 7.076], [10.144, 7.732, 7.857], [6.03, 9.548, 5.365], [9.42, 3.087, 6.115], [0.948, 4.583, 7.07], [9.185, 1.55, 6.675], [3.348, 5.159, 8.253], [5.942, 6.854, 10.358], [7.209, 9.273, 7.701], [2.166, 7.961, 5.961], [2.98, 4.974, 20.458], [10.392, 8.602, 9.21], [8.072, 4.464, 12.893], [1.078, 0.036, 7.437], [4.611, 9.432, 7.545], [5.838, 8.989, 8.499], [5.655, 7.423, 8.888], [4.033, 10.176, 20.007], [9.285, 0.341, 17.456], [1.863, 4.675, 24.596], [0.889, 1.112, 20.865], [5.765, 8.066, 21.058], [4.302, 1.166, 24.646], [9.674, 0.4, 19.28], [6.075, 6.496, 19.152], [1.898, 2.928, 22.639], [8.122, 4.764, 19.86], [1.862, 1.175, 24.592], [7.115, 8.169, 24.597], [0.649, 8.184, 21.024], [5.74, 4.669, 23.123], [0.492, 4.671, 23.121], [8.408, 6.418, 24.221], [4.636, 7.38, 16.769], [6.94, 3.092, 20.28], [5.945, 2.851, 18.622], [1.408, 6.33, 20.5], [3.468, 6.06, 14.1], [4.305, 4.668, 24.647], [5.74, 1.167, 23.124], [9.553, 1.171, 24.648], [0.605, 10.277, 14.69], [1.9, 9.919, 22.638], [8.869, 2.314, 19.555], [9.556, 4.67, 24.646], [8.953, 4.453, 16.962], [2.963, 7.542, 19.841], [9.871, 2.922, 22.831], [3.257, 0.761, 14.555], [3.66, 10.236, 17.229], [8.406, 9.918, 24.222], [9.876, 9.923, 22.833], [4.623, 2.918, 22.833], [4.661, 2.232, 14.992], [10.543, 6.141, 18.992], [7.15, 6.42, 22.637], [9.874, 6.42, 22.827], [3.602, 2.226, 16.799], [4.573, 1.166, 18.424], [8.296, 9.588, 19.986], [9.662, 4.194, 18.743], [8.405, 2.92, 24.223], [4.625, 9.917, 22.83], [7.151, 9.914, 22.64], [7.115, 4.672, 24.593], [1.864, 8.168, 24.59], [2.092, 3.598, 16.808], [1.901, 6.416, 22.634], [6.219, 9.941, 20.294], [1.063, 9.977, 18.792], [4.625, 6.417, 22.83], [0.489, 1.173, 23.123], [6.09, 1.296, 20.973], [3.364, 2.142, 19.665], [0.455, 4.566, 21.033], [2.124, 9.759, 20.412], [1.951, 3.075, 20.485], [9.556, 8.168, 24.643], [5.694, 3.888, 15.134], [0.492, 8.169, 23.118], [5.743, 8.167, 23.123], [3.156, 6.417, 24.219], [3.155, 2.919, 24.222], [4.305, 8.167, 24.647], [4.671, 6.319, 20.444], [3.156, 9.916, 24.221], [7.148, 2.918, 22.64], [7.112, 1.168, 24.593], [2.127, 0.397, 16.1], [4.665, 2.518, 12.899], [10.15, 9.804, 12.032], [5.706, 5.342, 13.313], [8.753, 1.11, 15.347], [9.648, 2.384, 13.248], [9.258, 5.789, 14.818], [1.322, 5.213, 15.67], [1.548, 1.788, 12.83], [1.069, 3.395, 18.607], [2.372, 7.191, 17.21], [5.871, 5.281, 17.086], [5.705, 4.633, 21.046], [6.155, 10.414, 18.436], [6.073, 0.97, 15.466], [2.493, 8.824, 15.379], [5.185, 9.139, 15.464], [0.941, 2.022, 16.114], [6.922, 6.46, 14.99], [8.256, 7.065, 20.41], [8.805, 7.524, 12.5]]}, "run_times": ["melt and quench of 2 cells with the learned potential PET-MAD, 64 runs (164 atoms): 2,915 to 5,634 s each on 4 vCPUs (AMD EPYC, Intel Xeon).", "r²SCAN relaxation, 128 runs (164 atoms): 361 to 2,056 s each on 16 vCPUs (AMD EPYC, Intel Xeon).", "HSE06 single point, 4 runs (164 atoms): 862 to 1,192 s each on 16 vCPUs (AMD EPYC)."]}